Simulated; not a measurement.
{"formula": "TiO2", "space_group": "Pnma", "property": "electric field gradients and quadrupole couplings", "method": {"name": "r²SCAN", "program": "dft", "known_error": "In our tests on 74 crystals, 83 quadrupole couplings of various elements lay typically 10% from the measured ones, and within 25% four times in five, though small ones can be far off."}, "notes": ["The gradients are for atoms at rest. Vzz is the tensor's principal value of largest size. A coupling is the size of eQVzz/h, for the isotope's tabulated quadrupole moment Q (Stone, IAEA, INDC(NDS)-0833, 2021). A site's number counts its element's sites in the structure's order.", "The remaining notes are on the crystal's structure and ground state.", "A crystal with this formula and space group has been made, but this one began from another, predicted structure, and needn't have the same arrangement of atoms.", "In a wide-gap oxide of Ti, V, Nb, Ta, Mo or W, the gap in r²SCAN is typically 0 to 15% below the measured edge of absorption, by our tests."], "caution": "Some of these results are doubtful; see the notes after them.", "values": {"sites": {"Ti": {"Vzz_1e21_V_per_m2": 2.09, "asymmetry": 0.09, "Vzz_axis": "towards a neighbouring O", "isotope": "49Ti", "quadrupole_coupling_size_MHz": 12.5, "highest_NQR_line_MHz": 2.67}, "O1": {"Vzz_1e21_V_per_m2": 2.2, "asymmetry": 0.12, "isotope": "17O", "quadrupole_coupling_size_MHz": 1.36, "highest_NQR_line_MHz": 0.407}, "O2": {"Vzz_1e21_V_per_m2": 1.72, "asymmetry": 0.91, "isotope": "17O", "quadrupole_coupling_size_MHz": 1.06, "highest_NQR_line_MHz": 0.285}}}, "measured": ["Measured on TiO2 (P42/mnm): field gradient asymmetry 0.19 (for Ti, at room temperature, by nuclear magnetic resonance, on a powder).", "Measured on TiO2 (I41/amd): quadrupole coupling 4.79 MHz (for Ti, for ⁴⁹Ti, at room temperature, by nuclear magnetic resonance, on a powder)."], "structure": {"cell": {"a": 5.843, "b": 3.721, "c": 9.038}, "sites": [["Ti", "4c", -0.0081, 0.25, 0.1356], ["O", "4c", 0.2224, 0.25, 0.2753], ["O", "4c", 0.4646, 0.25, 0.5831]], "relaxed_in": "r²SCAN", "starting_structure": "a calculated one from the Materials Project"}, "ground_state": {"method": "r²SCAN", "program": "dft", "energy_above_hull_meV_per_atom": 67, "magnetic_order": "none"}, "notes_on_the_results": {"notes": ["Among the atoms of Ti, Vzz lies along 2 different directions.", "Where the asymmetry is near 1, Vzz's sign and axis say little.", "The remaining notes are on the crystal's structure and ground state.", "The crystal lies 67 meV per atom above another structure of this formula, a measured one (COD 7206075) in space group I4_1/amd."]}, "run_times": {"this_property": ["r²SCAN single point with electric field gradients (12 atoms, 210 k-points): 13 s on 4 vCPUs (AMD EPYC)."]}}